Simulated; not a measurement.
{"formula": "Na4AgF5", "space_group": "Immm", "property": "point defect", "of": {"defect": "interstitial H"}, "method": {"name": "HSE06 supercell at one k-point, with the atoms held where r²SCAN left them after a search in PBEsol, and corrected for its size", "program": "VASP 6.6.1, with our DFT code for the band gap and the permittivities, and pydefect 0.10.1 for the correction", "known_error": "Hydrogen's levels were 0.09 eV from measured ones on average in eight semiconductors, though in wide gaps it came out deep where a shallow state is also seen."}, "notes": ["Charges from +1 to −1 were calculated, in a supercell of 60 atoms whose images lie 9.8 Å apart. There, at one mean-value k-point, away from Γ, VASP relaxed twelve defect structures with PBEsol, and then, with r²SCAN, the best at each charge that the defect held. A relaxation stops, often at its first step in the second functional, once it is predicted to gain under 4 meV more in the first or 8 meV in the second, and that gain is counted. One that runs out of steps may have up to 50 meV left. The size correction (after Kumagai and Oba) uses a static permittivity of 5.4 to 6.7 by axis.", "Only its likeliest places were calculated, so a lower one may have been missed. Only the nearest neighbours are listed, so longer bonds may be left out.", "The remaining notes are on the crystal's structure and ground state.", "r²SCAN puts Cu's and Ag's filled d levels too high, so such a compound's gap is typically 1 to 2 eV too narrow, and can close."], "caution": "Some of these results are doubtful; see the notes after them.", "structure": {"cell": {"a": 3.266, "b": 4.675, "c": 16.746}, "sites": [["Na", "4i", 0, 0, 0.2043], ["Na", "4i", 0, 0, 0.3977], ["Ag", "2a", 0, 0, 0], ["F", "2d", 0.5, 0, 0.5], ["F", "4j", 0.5, 0, 0.1116], ["F", "4j", 0.5, 0, 0.3012]], "relaxed_in": "r²SCAN", "starting_structure": "a calculated one, made by putting other elements into a structure from the Materials Project or the Crystallography Open Database and relaxing it with the learned potential PET-OMat"}, "values": {"host_band_gap_eV": 3.68, "stable_charges": [1, -1], "transition_levels": [{"charges": "+1/-1", "above_valence_band_eV": 2.43, "below_conduction_band_eV": 1.25}]}, "ground_state": {"method": "r²SCAN", "program": "our DFT code", "energy_above_hull_meV_per_atom": 15, "magnetic_order": "none"}, "notes_on_the_results": {"notes": ["VASP then ran HSE06 on three of the defect's structures and on the perfect cell, with the atoms held. Those are the states that were stable in r²SCAN or might become so, and the hybrid hasn't tested any other charge. The valence-band top is the perfect cell's highest level, moved by r²SCAN's step from its k-point to the true top, and the gap of 3.7 eV is HSE06's by our DFT code.", "As the Fermi level rises through the gap, the defect's charge goes from +1 to −1. (+1/−1) lies 2.43 eV above the valence-band top and 1.25 eV below the conduction-band bottom. It takes more than one electron at once (negative U), and there the charge 0 lies 0.44 eV higher.", "Counting from the valence-band top, the study from r²SCAN's energies, in the same gap, has (+1/−1) at 2.27 eV.", "At a charge of +1, it has 2 F at 1.11 to 1.15 Å. At a charge of −1, it has 2 Ag at 1.75 Å and 2 Na at 2.16 Å.", "HSE06 often makes so wide a gap too narrow, by a few tenths of an eV or, in the widest, by over 2 eV, so levels may lie further from one edge or both than is given, and one just inside the true gap may be missed."]}, "run_times": {"this_property": ["Our DFT code, r²SCAN single point (10 atoms, 80 k-points): 6 s on 4 vCPUs (Intel Xeon).", "Our DFT code, HSE06 single point with band energies (10 atoms, 100 k-points, bands at 1 k-point): 17 s on 16 vCPUs (AMD EPYC).", "Our DFT code, r²SCAN single point with band energies (10 atoms, 200 k-points, bands at 4 k-points): 12 s on 4 vCPUs (Intel Xeon).", "Our DFT code, r²SCAN DFPT Γ-point phonons, permittivity and Born charges with their ground state (10 atoms, 80 k-points, further k-points of its own for the field's response): 33 s on 16 vCPUs (Intel Xeon).", "pydefect, finite-size charge corrections, 14 runs: 2 to 3 s each on 4 vCPUs, summing to 36 s.", "Its runs, timed or not, include those on the perfect crystal, and the semilocal search for the defect's structures."]}}